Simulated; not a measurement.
{"formula": "Zn2TaN3", "space_group": "Cmc2_1", "property": "point defect", "of": {"defect": "interstitial H"}, "method": {"name": "DD-RSH-CAM supercell at one k-point, with the atoms held where r²SCAN left them after a search in PBEsol, and corrected for its size", "program": "VASP 6.6.1, with our DFT code for the band gap and the permittivities, and pydefect 0.10.1 for the correction", "known_error": "Hydrogen's levels were 0.13 eV from measured ones on average in eight semiconductors, though in wide gaps it came out deep where a shallow state is also seen."}, "notes": ["Charges from +1 to −1 were calculated, in a supercell of 72 atoms whose images lie 9.8 Å apart. There, at one mean-value k-point, away from Γ, VASP relaxed 13 defect structures with PBEsol, and then, with r²SCAN, the best at each charge that the defect held. A relaxation stops, often at its first step in the second functional, once it is predicted to gain under 4 meV more in the first or 8 meV in the second, and that gain is counted. One that runs out of steps may have up to 50 meV left. The size correction (after Kumagai and Oba) uses a static permittivity of 11.3 to 12.6 by axis.", "Only its likeliest places were calculated, so a lower one may have been missed. Only the nearest neighbours are listed, so longer bonds may be left out.", "The remaining notes are on the crystal's structure and ground state.", "The gap in r²SCAN is typically 20 to 30% too narrow, by our tests."], "structure": {"cell": {"a": 9.798, "b": 5.733, "c": 5.376}, "sites": [["Zn", "8b", 0.1721, 0.1616, 0], ["Ta", "4a", 0, 0.3298, 0.4902], ["N", "4a", 0, 0.3462, 0.8588], ["N", "8b", 0.1596, 0.1699, 0.3776]], "relaxed_in": "r²SCAN", "starting_structure": "a calculated one from the Materials Project"}, "values": {"host_band_gap_eV": 4.05, "stable_charges": [1, -1], "transition_levels": [{"charges": "+1/-1", "above_valence_band_eV": 3.17, "below_conduction_band_eV": 0.88}]}, "ground_state": {"method": "r²SCAN", "program": "our DFT code", "energy_above_hull_meV_per_atom": 0, "magnetic_order": "none"}, "notes_on_the_results": {"notes": ["VASP then ran DD-RSH-CAM on four of the defect's structures and on the perfect cell, with the atoms held. Those are the states that were stable in r²SCAN or might become so, and the hybrid hasn't tested any other charge. The valence-band top is the perfect cell's highest level, moved by r²SCAN's step from its k-point to the true top, and the gap of 4.0 eV is DD-RSH-CAM's by our DFT code. These values leave out spin–orbit coupling, which narrows the ground state's gap by 0.04 eV. DD-RSH-CAM's share of exact exchange falls from 100% at short range to 16% at long range, which is the inverse of the crystal's electronic permittivity, and is half way between at 0.3 Å. Where a band edge is made of d levels whose shell isn't full, DD-RSH-CAM's gap can be far too wide: by 1 to 3 eV in the monoxides from MnO to NiO (Liu et al., 2020, J. Phys.: Condens. Matter 32, 015502). In our tests it is 0.7 eV too wide in TiO₂, whose shell is empty, and in LiCoO₂, whose cobalt has no moment, it is 6.5 eV where HSE06 gives 4.2.", "As the Fermi level rises through the gap, the defect's charge goes from +1 to −1. (+1/−1) lies 3.17 eV above the valence-band top and 0.88 eV below the conduction-band bottom. It takes more than one electron at once (negative U), and there the charge 0 lies 0.44 eV higher.", "Counting from the valence-band top, the study from r²SCAN's energies, in HSE06's gap of 3.5 eV, has (+1/−1) at 2.70 eV. That puts (+1/−1) 0.79 eV below HSE06's conduction-band bottom.", "At a charge of +1, it has 1 N at 1.02 Å, and one Zn atom has moved 0.8 Å away from it. At a charge of −1, it has 2 Ta at 1.86 to 1.91 Å, 1 Zn at 2.01 Å and 3 N at 2.15 to 2.27 Å."]}, "run_times": {"this_property": ["Our DFT code, r²SCAN DFPT permittivity and Born charges with their ground state (12 atoms, 90 k-points, further k-points of its own for the field's response): 26 s on 4 vCPUs (Intel Xeon 6975P-C).", "Our DFT code, RPA@r²SCAN dielectric matrix at one q-point with its ground state (12 atoms, 4 k-points, 630 empty bands, 150 eV screening cutoff): 5 s on 16 vCPUs (AMD EPYC).", "Our DFT code, DD-RSH-CAM single point (12 atoms, 64 k-points): 23 s on 16 vCPUs (AMD EPYC).", "Our DFT code, DD-RSH-CAM's screened stand-in single point with band energies (12 atoms, 64 k-points, bands at 2 k-points): 57 s on 16 vCPUs (AMD EPYC).", "Our DFT code, r²SCAN single point (12 atoms, 72 k-points): 10 s on 4 vCPUs (AMD EPYC).", "Our DFT code, HSE06 single point with band energies (12 atoms, 64 k-points, bands at 2 k-points): 38 s on 16 vCPUs (AMD EPYC).", "Our DFT code, r²SCAN single point with band energies (12 atoms, 126 k-points, bands at 4 k-points): 13 s on 4 vCPUs (AMD EPYC).", "Our DFT code, r²SCAN DFPT Γ-point phonons, permittivity and Born charges with their ground state (12 atoms, 90 k-points, further k-points of its own for the field's response): 39 s on 16 vCPUs (Intel Xeon).", "pydefect, finite-size charge corrections, 20 runs: 2 to 3 s each on 4 vCPUs (AMD EPYC), summing to 46 s.", "Its runs, timed or not, include those on the perfect crystal, and the semilocal search for the defect's structures."]}}